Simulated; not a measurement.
{"formula": "Sr3CdBr8", "space_group": "C222", "property": "effective masses", "method": {"name": "r²SCAN+rVV10 without spin–orbit coupling or phonons, as the bare bands' conductivity masses, averaged over each edge's carriers at 300 K", "program": "The DFT code and BoltzTraP2 26.3.1", "known_error": "We have no test on bands as narrow as its holes', whose masses depend strongly on the functional, and whose real carriers often hop as small polarons, while in our tests the electrons' masses of 12 semiconductors were 8% off HSE06's."}, "notes": ["A carrier's mass is the harmonic mean over directions.", "The distance to the next band is the least at one k-point, among the states within 0.1 eV of the edge.", "Values are capped at 50 mₑ. A heavier mass is only rough, and the interpolation's noise can make it far too light.", "The remaining notes are on the crystal's structure and ground state.", "The gap of a halide in r²SCAN+rVV10 is typically 25 to 35% too narrow, by our tests."], "structure": {"cell": {"a": 8.42, "b": 12.485, "c": 8.56}, "sites": [["Sr", "2a", 0, 0, 0], ["Sr", "4k", 0.25, 0.25, 0.7455], ["Cd", "2d", 0, 0, 0.5], ["Br", "4g", 0, 0.2426, 0], ["Br", "4h", 0, 0.2222, 0.5], ["Br", "8l", 0.238, 0.0061, 0.7321]], "relaxed_in": "r²SCAN+rVV10", "starting_structure": "a calculated one from the Alexandria database"}, "values": {"electron_mass_mₑ": 0.69, "electron_masses_by_direction_mₑ": {"along c": 0.55, "along a": 0.72, "along b": 0.91}, "electron_density_of_states_mass_mₑ": 0.66, "effective_density_of_conduction_states_at_300_K_per_cm3": 1.3e+19, "conduction_bottom_at": "Γ", "distance_to_the_next_conduction_band_eV": 1.5, "hole_mass_mₑ": 3.3, "hole_masses_by_direction_mₑ": {"along a": 1.9, "along c": 2.8, "along b": "over 50"}, "hole_density_of_states_mass_mₑ": 6.3, "effective_density_of_valence_states_at_300_K_per_cm3": 3.9e+20, "valence_top_at": "Γ", "distance_to_the_next_valence_band_eV": 0.0}, "ground_state": {"method": "r²SCAN+rVV10", "program": "dft", "energy_above_hull_meV_per_atom": 81, "magnetic_order": "none"}, "notes_on_the_results": {"notes": ["Holes, whose edge lies at Γ: 1.88 mₑ along a, 2.78 along c and 150 along b, with a harmonic mean of 3.34. Their density-of-states mass, with all bands and valleys, is 6.26 mₑ. At the edge's own wavevector, the next band lies 0.03 eV lower. Among the states within 0.1 eV of the edge, that vertical distance falls to zero."]}, "run_times": {"this_property": ["r²SCAN+rVV10 single point with band energies, 5 runs (12 atoms, 3×3×3 k-mesh): from 5 s (bands at 32 k-points) to 57 s (bands at 320 k-points) on 16 vCPUs, summing to 3.2 min.", "BoltzTraP2, band interpolation and Boltzmann transport (12 atoms, 8 bands, 428 irreducible k-points): 4 s on 4 vCPUs (AMD EPYC).", "Together these used 51 vCPU-minutes."]}}